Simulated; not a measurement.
{"formula": "Ba3MgTa2O9", "space_group": "P-3m1", "property": "an insulator's quasiparticle gap, as photoemission measures it", "method": {"name": "G₀W₀, starting from the crystal as relaxed in r²SCAN", "program": "dft", "settings": {"start": "PBE"}, "as_run": ["G₀W₀ from PBE, by the DFT code, on the structure that r²SCAN relaxed in the DFT code, with the screening's full dependence on frequency and without spin–orbit coupling or phonons."], "by_quantity": ["band gap, least direct gap: G₀W₀ from PBE"], "in_general": "One step of many-body perturbation theory corrects a starting functional's band edges for screened exchange and correlation. Excitons, phonons and spin–orbit coupling, which usually lower absorption edges, are left out. Started from r²SCAN it averaged 0.1 eV above 24 simple solids' measured gaps, and started from HSE06 0.3, scattering by 0.2. From r²SCAN, shallow filled d levels left gaps too narrow, by 1.4 eV in CuCl and 0.5 in ZnO, probably partly because our basis is incomplete. The DFT code calculates the quasiparticle levels. Our own scripts extrapolate them in plane waves and k-points, interpolate the corrections onto the crystal's denser bands, and for heavy atoms may estimate spin–orbit coupling from its effect in r²SCAN.", "caveats": ["One step of GW depends on its start. From PBE it usually leaves gaps too narrow, most with shallow filled d levels, or where it more than doubles PBE's gap."]}, "notes": ["G₀W₀ from PBE, by the DFT code, on the structure that r²SCAN relaxed in the DFT code, with the screening's full dependence on frequency and without spin–orbit coupling or phonons."], "structure": {"cell": {"a": 5.781, "c": 7.102}, "sites": [["Ba", "1a", 0, 0, 0], ["Ba", "2d", "1/3", "2/3", 0.3363], ["Mg", "1b", 0, 0, 0.5], ["Ta", "2d", "1/3", "2/3", 0.823], ["O", "3e", 0.5, 0, 0], ["O", "6i", 0.1719, 0.8281, 0.6752]], "relaxed_in": "r²SCAN", "starting_structure": "a measured one from the Crystallography Open Database"}, "values": {"band_gap_by_G₀W₀_from_PBE_in_eV": 5.22, "least_direct_gap_by_G₀W₀_from_PBE_in_eV": 5.45, "excess_of_the_least_direct_gap_over_the_band_gap_by_G₀W₀_from_PBE_in_eV": 0.23}, "notes_on_the_results": {"notes": ["Band gap by G₀W₀: 5.22 eV, indirect, from A to Γ. The least direct gap is 5.45 eV, at Γ.", "In PBE, G₀W₀'s two edge states lie 3.45 eV apart. With bare exact exchange in place of PBE's exchange and correlation they would lie 13.7 eV apart, so screening takes back 8.4 eV. The quasiparticles' weights Z are 0.75 at the top and 0.81 at the bottom.", "Convergence: 36 k-points, with the screening and the empty bands cut off at 100 eV, give an unconverged 4.86 eV. Extrapolating the mesh, from 18 and 36 points, changes that by 0.00 eV. Extrapolating the basis, by runs with harder PAW files and cutoffs of up to 260 eV on a coarser mesh, and by a remainder that is fitted to higher cutoffs in small cells, changes it by +0.36 eV. The numerical error is about ±0.08 eV, mostly from the basis.", "Spin–orbit coupling narrows r²SCAN's gap by 0.08 eV."], "on_the_method": {"caveats": ["The numerical error is about ±0.08 eV, mostly from the basis."], "uncertainty_of_the_calculation": {"band gap": "0.08 eV"}}}, "run_times": {"this_calculation": ["G₀W₀@PBE quasiparticle energies with their ground state, 4 runs (15 atoms): from 69 s (2×2×2 k-mesh, 527 bands, 100 eV screening cutoff) to 7.9 min (2×2×2 k-mesh, 1,063 bands, 165 eV screening cutoff) on 4 vCPUs (Intel Xeon), summing to 16 min.", "G₀W₀@PBE quasiparticle energies with their ground state, 2 runs (15 atoms): 4.5 min (36 k-points, 527 bands, 100 eV screening cutoff) and 9.8 min (2×2×2 k-mesh, 2,031 bands, 260 eV screening cutoff) on 16 vCPUs.", "r²SCAN single point with band energies (15 atoms, 4×4×4 k-mesh, bands at 7 k-points): 5 s on 4 vCPUs (AMD EPYC).", "r²SCAN+SOC single point with band energies (15 atoms, 4×4×4 k-mesh, with a search for the band edges over many further k-points): 2.5 min on 16 vCPUs (Intel Xeon).", "Together these used 5.5 vCPU-hours."]}}